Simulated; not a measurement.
{"formula": "TaON", "space_group": "C2/m", "property": "lattice thermal conductivity", "of": {"temperature_K": 300}, "method": {"name": "the phonons' Boltzmann equation with three-phonon, four-phonon and isotope scattering, and wave-like tunnelling between branches, on forces from r²SCAN", "program": "The DFT code, phono3py 4.13 and FourPhonon 1.3, with our own scripts for the force constants", "known_error": "In our test of r²SCAN near 300 K on 44 crystals that are bonded in three dimensions, it lay typically 13% above single crystals' measured values and 50% above polycrystals', and one in ten was off by a factor of 2."}, "notes": ["The conductivity is a mean over directions, for the perfect lattice as it is at 0 K, whether or not that survives to this temperature.", "The force constants were fitted to the forces in 118 randomly displaced supercells, with Born charges found by perturbation theory with r²SCAN.", "The strongest bonds set the cubic forces' share, which says little of a loosely held atom.", "The carriers' medians are weighted by the heat that each mode carries, and that of the free path needn't be the product of the other two. These medians follow whichever modes still carry the heat, so more scattering can raise them.", "Branches are counted from the lowest at each wavevector.", "The phonons' mesh has 910 wavevectors, and a listed mode's share of the heat is that of all its equivalent wavevectors together. The modes nearest Γ also stand for the longer waves that the mesh misses, so their shares, and those of the lowest frequencies, depend on the mesh.", "Tunnelling between branches is in the conductivity, and is left out of the shares of the heat and of the medians. Tunnelling isn't calculated again for any figure in grains, with one isotope or without four-phonon scattering.", "The grains' walls are taken to scatter every phonon.", "Wavevectors q are in the reciprocal axes of the conventional cell.", "The values leave out spin–orbit coupling.", "The remaining notes are on the crystal's structure and ground state.", "A real form can lie above another if it is made at high pressure or temperature. DFT can also misrank two forms, as r²SCAN puts rutile above anatase, and hcp Co above bcc.", "The gap in r²SCAN is typically 20 to 30% too narrow, by our tests."], "structure": {"cell": {"a": 13.063, "b": 3.857, "c": 6.722, "beta": 107.68}, "sites": [["Ta", "4i", 0.1023, 0, 0.2078], ["Ta", "4i", 0.1885, 0, 0.8049], ["O", "4i", 0.1403, 0, 0.5065], ["O", "4i", 0.3649, 0, 0.7892], ["N", "4i", 0.0543, 0, 0.863], ["N", "4i", 0.2586, 0, 0.1476]], "relaxed_in": "r²SCAN", "starting_structure": "a measured one from the Crystallography Open Database"}, "values": {"conductivity_W_per_m_K": 8.7, "conductivity_by_axis_W_per_m_K": {"a": 6.8, "b": 12, "c": 6.8}, "principal_conductivities_W_per_m_K": [6.7, 7.0, 12], "isotopically_pure_conductivity_W_per_m_K": 8.7, "conductivity_in_100_nm_grains_W_per_m_K": 5.4, "lattice_thermal_diffusivity_mm2_per_s": 3.8, "isochoric_heat_capacity_MJ_per_m3_K": 2.29, "heat_carriers": {"median_free_path_nm": 45, "median_speed_km_per_s": 2.8, "median_lifetime_ps": 13, "percent_of_heat_capacity_that_carries_half_the_heat": 1.1}, "frequency_below_which_heat_is_carried_cm-1": {"50%": 58, "90%": 223}, "percent_of_heat_by_frequency_cm-1": {"0 to 50": 43, "50 to 100": 25, "100 to 150": 16, "150 to 200": 5, "200 to 250": 3, "250 to 300": 2, "300 to 350": 1, "over 350": 5}, "percent_of_heat_by_branch": {"1": 31, "2": 24, "3": 10, "4": 3, "5": 6, "6": 5, "7 to 36": 22}, "modes_that_carry_the_most_heat": [{"branch": 1, "at": "q = (0, 1/13, 0)", "equivalent_wavevectors": 2, "frequency_cm-1": 17, "speed_km_per_s": 2.6, "lifetime_ps": 310, "percent_of_heat": 2.9}, {"branch": 2, "at": "q = (0, 1/13, 0)", "equivalent_wavevectors": 2, "frequency_cm-1": 19, "speed_km_per_s": 2.9, "lifetime_ps": 230, "percent_of_heat": 2.6}, {"branch": 1, "at": "q = (1/5, 1/13, 0)", "equivalent_wavevectors": 4, "frequency_cm-1": 25, "speed_km_per_s": 3.3, "lifetime_ps": 110, "percent_of_heat": 2.6}, {"branch": 1, "at": "q = (1/5, 0, 0)", "equivalent_wavevectors": 2, "frequency_cm-1": 13, "speed_km_per_s": 2.4, "lifetime_ps": 450, "percent_of_heat": 2.4}, {"branch": 1, "at": "q = (1/5, 0, −1/7)", "equivalent_wavevectors": 2, "frequency_cm-1": 22, "speed_km_per_s": 2.7, "lifetime_ps": 200, "percent_of_heat": 1.9}, {"branch": 2, "at": "q = (0, 0, 1/7)", "equivalent_wavevectors": 2, "frequency_cm-1": 20, "speed_km_per_s": 2.5, "lifetime_ps": 220, "percent_of_heat": 1.9}, {"branch": 1, "at": "q = (0, 1/13, 1/7)", "equivalent_wavevectors": 4, "frequency_cm-1": 26, "speed_km_per_s": 2.6, "lifetime_ps": 130, "percent_of_heat": 1.9}, {"branch": 2, "at": "q = (1/5, 0, 0)", "equivalent_wavevectors": 2, "frequency_cm-1": 17, "speed_km_per_s": 3.9, "lifetime_ps": 130, "percent_of_heat": 1.8}], "heat_capacity_weighted_anharmonic_linewidth_percent_of_frequency": 1.9, "cubic_forces_at_classical_thermal_displacements_percent_of_harmonic": 13, "four_phonon_percent_of_heat_carrying_phonons_scattering": 6, "tunnelling_percent_of_conductivity": 4}, "ground_state": {"method": "r²SCAN", "program": "dft", "energy_above_hull_meV_per_atom": 42, "magnetic_order": "none"}, "notes_on_the_results": {"notes": ["The direction of the lowest principal value lies 33° from a.", "The conductivity would be 7% higher without four-phonon scattering, and unchanged in the relaxation-time approximation.", "Our own correction for the longest sound waves, which phono3py's mesh samples poorly, gives 12% of the conductivity.", "A separate calculation of its harmonic spectrum, by frozen waves, found no imaginary mode at its own wavevectors.", "The remaining notes are on the crystal's structure and ground state.", "The crystal lies 42 meV per atom above another structure of this formula, a measured one (COD 1525454) in space group P2_1/c."]}, "run_times": {"this_property": ["Drawing of randomly displaced supercells: 2 s on 4 vCPUs (AMD EPYC).", "r²SCAN single point, 94 runs: from 12 s (48 atoms, 4 k-points) to 27 s (48 atoms, 2×2×2 k-mesh) on 4 vCPUs (AMD EPYC), summing to 30 min.", "r²SCAN single point, 28 runs: from 6 s to 13 s (both of those: 60 atoms, 2×2×2 k-mesh) on 16 vCPUs (AMD EPYC), summing to 4.8 min.", "r²SCAN DFPT permittivity and Born charges with their ground state (12 atoms, 96 k-points, further k-points of its own for the field's response): 14 s on 16 vCPUs (AMD EPYC).", "phono3py and FourPhonon, phonon Boltzmann transport with three-phonon scattering and randomly sampled four-phonon processes, after a fit of force constants to given forces (12 atoms, 910 three-phonon q-points): 8.3 min on 16 vCPUs (AMD EPYC).", "Together these used 5.6 vCPU-hours."]}}